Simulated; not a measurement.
{"formula": "Zn5SeS4", "space_group": "I-4m2", "property": "Raman spectrum", "method": {"name": "harmonic modes at Γ, from force constants, Born charges and Raman tensors by perturbation theory in r²SCAN, with Placzek's formula for a powder's areas at 532 nm and 300 K, off resonance", "program": "The DFT code, with our own scripts for the modes, their symmetries and their areas", "known_error": "In our tests on 40 insulators, half of 110 measured Raman lines were met within 1.4%, and nine in ten within 7%; the line of largest area was the one that is measured strongest in 8 of 10 crystals (whose spectra we took from memory), and no efficiency was set against a measured one."}, "notes": ["Strongest means of largest area. Widths aren't calculated, and a narrow line may stand taller.", "Only a few kinds of bond are examined in naming a mode's motion, so it may also stretch others.", "Polar modes are given at their transverse frequencies, with only the Raman area that is scattered within about 15 cm⁻¹ of those. Their longitudinal and oblique waves scatter at other frequencies, and are left out of the lines, the total and the shares.", "Stability away from Γ wasn't calculated.", "The remaining notes are on the crystal's structure and ground state.", "The gap in r²SCAN is typically 20 to 30% too narrow, by our tests."], "caution": "Some of these results are doubtful; see the notes after them.", "structure": {"cell": {"a": 3.851, "c": 27.201}, "sites": [["Zn", "2a", 0, 0, 0], ["Zn", "4e", 0, 0, 0.1957], ["Zn", "4e", 0, 0, 0.4022], ["Se", "2c", 0, 0.5, 0.25], ["S", "4f", 0, 0.5, 0.0489], ["S", "4f", 0, 0.5, 0.6468]], "relaxed_in": "r²SCAN", "starting_structure": "a calculated one from the Materials Project"}, "values": {"lines_allowed_by_symmetry": 18, "strongest_line_cm-1": 273, "strongest_line_percent_of_area": 29, "strongest_line_efficiency_1e-9_per_cm_per_sr": 17, "total_efficiency_1e-9_per_cm_per_sr": 58, "lines": [{"frequency_cm-1": 62, "symmetry": "E", "area_percent_of_strongest": "<1", "kinetic_energy_and_motion": "Zn 64%, Se 24%"}, {"frequency_cm-1": 68, "symmetry": "E", "area_percent_of_strongest": "<1", "kinetic_energy_and_motion": "Zn 75%, S 23%"}, {"frequency_cm-1": 85, "symmetry": "E", "area_percent_of_strongest": "<1", "kinetic_energy_and_motion": "Zn 79%, S 16%"}, {"frequency_cm-1": 92, "symmetry": "E", "area_percent_of_strongest": "<1", "kinetic_energy_and_motion": "Zn 83%, S 16%"}, {"frequency_cm-1": 109, "symmetry": "B2", "area_percent_of_strongest": 1, "kinetic_energy_and_motion": "Zn 61%, Se 25%"}, {"frequency_cm-1": 118, "symmetry": "A1", "area_percent_of_strongest": 68, "kinetic_energy_and_motion": "Zn 74%, S 26%"}, {"frequency_cm-1": 191, "symmetry": "B2", "area_percent_of_strongest": "<1", "kinetic_energy_and_motion": "Zn 83%"}, {"frequency_cm-1": 198, "symmetry": "A1", "area_percent_of_strongest": 72, "kinetic_energy_and_motion": "Zn 93%"}, {"frequency_cm-1": 216, "symmetry": "E", "area_percent_of_strongest": 13, "kinetic_energy_and_motion": "Se 52%, Zn 48%; stretches Zn–Se"}, {"frequency_cm-1": 235, "symmetry": "B2", "area_percent_of_strongest": 7, "kinetic_energy_and_motion": "Zn 50%, Se 43%; stretches Zn–Se"}, {"frequency_cm-1": 273, "symmetry": "E", "area_percent_of_strongest": 100, "kinetic_energy_and_motion": "S 69%, Zn 30%; stretches Zn–S"}, {"frequency_cm-1": 282, "symmetry": "E", "area_percent_of_strongest": 1, "kinetic_energy_and_motion": "S 76%, Zn 24%; stretches Zn–S"}, {"frequency_cm-1": 283, "symmetry": "B2", "area_percent_of_strongest": 55, "kinetic_energy_and_motion": "S 68%, Zn 25%; stretches Zn–S"}, {"frequency_cm-1": 294, "symmetry": "E", "area_percent_of_strongest": 4, "kinetic_energy_and_motion": "S 80%, Zn 19%; stretches Zn–S"}, {"frequency_cm-1": 304, "symmetry": "E", "area_percent_of_strongest": "<1", "kinetic_energy_and_motion": "S 84%, Zn 16%; stretches Zn–S"}, {"frequency_cm-1": 324, "symmetry": "A1", "area_percent_of_strongest": 4, "kinetic_energy_and_motion": "S 93%; stretches Zn–S"}, {"frequency_cm-1": 329, "symmetry": "B2", "area_percent_of_strongest": 6, "kinetic_energy_and_motion": "S 81%, Zn 19%; stretches Zn–S"}, {"frequency_cm-1": 333, "symmetry": "A1", "area_percent_of_strongest": 14, "kinetic_energy_and_motion": "S 74%, Zn 26%; stretches Zn–S"}], "optical_modes_by_where_symmetry_allows_them": {"Raman": "4A1", "Raman and infrared": "5B2 + 9E"}, "mean_electronic_permittivity": 5.61}, "ground_state": {"method": "r²SCAN", "program": "dft", "energy_above_hull_meV_per_atom": 6, "magnetic_order": "none"}, "notes_on_the_results": {"notes": ["The line at 198 cm⁻¹ is 72% as strong as the strongest, so the calculation's error could make them change places.", "With a least direct gap of only 2.43 eV in r²SCAN, the Raman strengths are rough, and in our test a gap of 1.2 eV gave ZnO the wrong strongest line. They grow fast as a gap narrows, so any error in the gap shows in them, and a laser of 2.33 eV that is near the real gap, or above it, gives other strengths, by resonance."]}, "run_times": {"this_property": ["r²SCAN DFPT Γ-point phonons, permittivity and Born charges with their ground state (10 atoms, 81 k-points, further k-points of its own for the field's response): 33 s on 16 vCPUs (AMD EPYC).", "r²SCAN DFPT Raman tensors and χ⁽²⁾ with their ground state (10 atoms, 49 k-points, 200-point k-mesh for the density and further k-points of its own for the field's response): 2.6 min on 16 vCPUs (AMD EPYC).", "Together these used 51 vCPU-minutes."]}}